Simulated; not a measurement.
{"formula": "MgSn2O3", "space_group": "Pnma", "property": "Bader charges", "method": {"name": "r²SCAN, with Bader's analysis of the density", "program": "our DFT code", "known_error": "In our tests on over 100 crystals, our DFT code's and VASP's mean charges of an element differed by 0.01 e in the median, and by about 0.3 e at most, in perchlorates, where our DFT code's match a calculation with all the electrons."}, "notes": ["Sites are numbered by element in the order of the structure's list, and are given only where an element's atoms differ by 0.05 e or more.", "A Bader charge is not an oxidation state: in a salt it's usually smaller, and in an alloy it also counts how the atoms share the space.", "Our own script averages the atoms' charges, and gives any maximum of the density on a bond between two like atoms of a non-metal or metalloid to those atoms.", "The values leave out spin–orbit coupling.", "The remaining notes are on the crystal's structure and ground state.", "The gap in r²SCAN is typically 20 to 30% too narrow, by our tests."], "structure": {"cell": {"a": 6.298, "b": 3.62, "c": 16.485}, "sites": [["Mg", "4c", 0.2205, 0.25, 0.1681], ["Sn", "4c", 0.2677, 0.25, 0.5037], ["Sn", "4c", 0.3571, 0.25, 0.8326], ["O", "4c", 0.0409, 0.25, 0.2675], ["O", "4c", 0.088, 0.25, 0.0513], ["O", "4c", 0.1771, 0.25, 0.6346]], "relaxed_in": "r²SCAN", "starting_structure": "a calculated one from the Open Quantum Materials Database"}, "values": {"mean_charges_e": {"Mg": 1.75, "Sn": 1.3, "O": -1.45}, "charges_of_unlike_sites_e": {"Sn1": 1.35, "Sn2": 1.25, "O1": -1.47, "O2": -1.4, "O3": -1.49}, "mean_basin_volumes_Å3": {"Mg": 5.1, "Sn": 21.8, "O": 15.1}}, "ground_state": {"method": "r²SCAN", "program": "our DFT code", "energy_above_hull_meV_per_atom": 101, "magnetic_order": "none"}, "run_times": {"this_property": ["Our DFT code, r²SCAN single point with Bader charges (24 atoms, 100 k-points): 38 s on 4 vCPUs (AMD EPYC)."]}}